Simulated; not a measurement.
{"formula": "Ca2Ta2O7", "space_group": "C2/m", "property": "relaxed structure and formation energy", "method": {"name": "r²SCAN", "program": "dft", "known_error": "On oxides and halides in our tests, it missed measured formation enthalpies by 0.07 eV per atom and volumes by 1% on average. Its competing phases and elements may have used any of our builds. Put on one zero, their energies agreed within 0.13 meV per atom in nine of ten, but about one magnetic run in fifty ended in another state."}, "notes": ["A learned potential took the relaxation's first steps, and DFT finished it. No distortion of lower symmetry was looked for, except any that an order of spins or orbitals brings, so the crystal may be unstable against one.", "The values with spin–orbit coupling rest on a further run, with no atom moved. All the others leave it out.", "The hull is built from a list of measured and predicted phases of these elements, in the same method. Most of those were relaxed by a learned potential and then loosely by DFT, which in a few left the potential's cell as it was.", "In our tests the cohesive energies of 22 transition metals missed by 0.4 eV per atom on average, and a compound carries its elements' errors in proportion.", "A label such as O1 counts that element's sites, in the structure's order.", "The formation energy is relative to fcc Ca, bcc Ta and O₂ molecules.", "In a wide-gap oxide of Ti, V, Nb, Ta, Mo or W, the gap in r²SCAN is typically 0 to 15% below the measured edge of absorption, by our tests."], "caution": "Some of these results are doubtful; see the notes after them.", "structure": {"cell": {"a": 6.709, "b": 9.698, "c": 5.514, "beta": 100.68}, "sites": [["Ca", "4g", 0, 0.3122, 0], ["Ta", "4i", 0.255, 0, 0.3906], ["O", "2c", 0, 0, 0.5], ["O", "4i", 0.4345, 0, 0.707], ["O", "8j", 0.2265, 0.1588, 0.2055]], "relaxed_in": "r²SCAN", "before_relaxation": {"source": "a calculated one from the Alexandria database", "space_group": "C2/m", "cell": {"a": 6.746, "b": 9.821, "c": 5.58, "beta": 100.65}, "sites": [["Ca", "4g", 0, 0.3123, 0], ["Ta", "4i", 0.2553, 0, 0.3895], ["O", "2c", 0, 0, 0.5], ["O", "4i", 0.4344, 0, 0.7065], ["O", "8j", 0.2253, 0.1583, 0.2043]]}}, "values": {"formation_energy_eV_per_atom": -3.27, "energy_above_hull_meV_per_atom": 58, "cohesive_energy_eV_per_atom": 6.9, "band_gap_eV": 5.14, "gap_is_direct": false, "least_direct_gap_eV": 5.3, "density_g_per_cm3": 5.22, "volume_Å3_per_atom": 16.02, "magnetic_order": "none", "formation_energy_with_spin_orbit_eV_per_atom": -3.268, "band_gap_with_spin_orbit_eV": 5.09, "least_direct_gap_with_spin_orbit_eV": 5.24, "dimensions_of_bonding": 3, "is_polar": false, "nearest_neighbours_Å": {"Ta–O": 1.84, "Ca–O": 2.27}, "neighbours": {"Ca": "6 O (2 at 2.27, 2 at 2.35 and 2 at 2.42 Å)", "Ta": "5 O (4 at 1.84 to 1.93 and 1 at 2.25 Å) [TaO₅ trigonal bipyramid]", "O1": "2 Ta at 1.92 Å (180° apart)", "O2": "2 Ta at 1.93 and 2.25 Å and 2 Ca at 2.42 Å", "O3": "1 Ta at 1.84 Å and 2 Ca at 2.27 and 2.35 Å"}, "shortest_distances_of_other_pairs_Å": {"Ta–Ta": 3.28, "Ca–Ta": 3.46, "Ca–Ca": 3.56}, "lowest_mixture_of_other_formulas": [{"formula": "Ca5Ta4O15", "space_group": "P-3c1", "share_of_atoms": 0.727, "formation_energy_eV_per_atom": -3.33, "structure_is_by_analogy": true}, {"formula": "CaTa2O6", "space_group": "Pnma", "share_of_atoms": 0.273, "formation_energy_eV_per_atom": -3.29, "structure_is_from": "the Materials Project"}], "energy_above_that_mixture_meV_per_atom": 49}, "measured": ["Measured on Ca2Ta2O7 (Fd-3m): volume 12.67 Å³/atom (diffraction)."], "notes_on_the_results": {"notes": ["Through its 6 O, Ca shares edges with 3 Ca and 2 Ta, and corners with 4 Ta. Through its 5 O, Ta shares edges with 2 Ca and 1 Ta, and corners with 4 Ca and 1 Ta (Ta–O–Ta 180°).", "The crystal lies 58 meV per atom above another structure of this formula, one built by analogy with a form of Ca₂Nb₂O₇, in space group P2_1. That structure has a formation energy of −3.328 eV per atom and 12.8 Å³ per atom, and is listed with 44 atoms in its primitive cell. On its own mesh of k-points, that structure's gap is 4.0 eV in r²SCAN.", "Another structure of this formula, a measured one (COD 1001177) in space group Fd-3m, lies 42 meV per atom below the crystal.", "No moments survive from a start with parallel spins.", "The band gap is indirect, from the zone-boundary point k = (0, 1, 0.5) to a point near k = (0.44, 0, −0.53). The least direct gap lies at the zone-boundary point k = (0.5, 0.5, −0.5). Here k is in the reciprocal axes of the conventional cell."]}, "run_times": {"relaxation_and_ground_state": ["The learned potential PET-MAD, first guess at the structure, which DFT may not use (11 atoms): 14 s on 4 vCPUs (Intel Xeon).", "r²SCAN single point, 3 runs (11 atoms): from 6 s (36 k-points) to 15 s (240 k-points) on 4 vCPUs, summing to 32 s.", "r²SCAN relaxation (11 atoms, 60 k-points, 6 steps): 13 s on 4 vCPUs (AMD EPYC).", "r²SCAN single point with band energies (11 atoms, 60 k-points, bands at 105 k-points): 6 s on 16 vCPUs (AMD EPYC).", "r²SCAN single point with band energies, 2 runs (11 atoms, 60 k-points): 10 s (bands at 56 k-points) and 10 s (bands at 10 k-points) on 4 vCPUs.", "r²SCAN+SOC single point with band energies (11 atoms, 36 k-points, bands at 13 k-points): 6 s on 16 vCPUs (AMD EPYC).", "Together these used 8.5 vCPU-minutes."]}}